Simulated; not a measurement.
{"formula": "NaClO4·H2O", "space_group": "C2/c", "property": "effective masses", "method": {"name": "r²SCAN without spin–orbit coupling or phonons, as the bare bands' conductivity masses, averaged over each edge's carriers at 300 K", "program": "The DFT code and BoltzTraP2 26.3.1", "known_error": "We have no test on bands as narrow as its holes', whose masses depend strongly on the functional, and whose real carriers often hop as small polarons, while in our tests the electrons' masses of 12 semiconductors were 8% off HSE06's."}, "notes": ["A carrier's mass is the harmonic mean over directions.", "The distance to the next band is the least at one k-point, among the states within 0.1 eV of the edge.", "Values are capped at 50 mₑ. A heavier mass is only rough, and the interpolation's noise can make it far too light.", "Coordinates of k are in the reciprocal axes of the conventional cell.", "The remaining notes are on the crystal's structure and ground state.", "The gap in r²SCAN is typically 20 to 30% too narrow, by our tests."], "values": {"electron_mass_mₑ": 0.6, "electron_masses_by_direction_mₑ": {"along b": 0.56, "at 4° from c": 0.59, "at 4° from the normal to the bc plane": 0.63}, "electron_density_of_states_mass_mₑ": 0.59, "effective_density_of_conduction_states_at_300_K_per_cm3": 1.1e+19, "conduction_bottom_at": "Γ", "distance_to_the_next_conduction_band_eV": 1.02, "hole_mass_mₑ": 8.2, "hole_masses_by_direction_mₑ": {"along b": 3.5, "at 19° from the normal to the bc plane": 15, "at 19° from c": "over 50"}, "hole_density_of_states_mass_mₑ": 12, "effective_density_of_valence_states_at_300_K_per_cm3": 1e+21, "valence_top_at": "near k = (0.7, 0, −0.56)", "distance_to_the_next_valence_band_eV": 0.0}, "structure": {"cell": {"a": 15.365, "b": 5.502, "c": 10.93, "beta": 109.79}, "sites": [["Na", "4c", 0.25, 0.25, 0], ["Na", "4e", 0, 0.5392, 0.25], ["H", "8f", 0.1072, 0.426, 0.5187], ["H", "8f", 0.1467, 0.3082, 0.422], ["Cl", "8f", 0.1274, 0.0262, 0.1962], ["O", "8f", 0.068, 0.1814, 0.6459], ["O", "8f", 0.0758, 0.2485, 0.1554], ["O", "8f", 0.1274, 0.4638, 0.4461], ["O", "8f", 0.1611, 0.0158, 0.3377], ["O", "8f", 0.2044, 0.0183, 0.1493]], "relaxed_in": "r²SCAN", "starting_structure": "a measured one from the Crystallography Open Database"}, "ground_state": {"method": "r²SCAN", "program": "dft", "energy_above_hull_meV_per_atom": 46, "magnetic_order": "none"}, "notes_on_the_results": {"notes": ["Holes, whose edge lies at a point near k = (0.7, 0, −0.56): 3.46 mₑ along b, 14.7 at 19° from the normal to the bc plane and 99 at 19° from c, with a harmonic mean of 8.17. Their density-of-states mass, with all bands and valleys, is 11.9 mₑ. At the edge's own wavevector, the next band lies 0.03 eV lower. Among the states within 0.1 eV of the edge, that vertical distance falls to zero."]}, "run_times": {"this_property": ["r²SCAN single point with band energies, 5 runs (36 atoms, 24 k-points): from 10 s (bands at 36 k-points) to 38 s (bands at 320 k-points) on 16 vCPUs (AMD EPYC), summing to 2.1 min.", "r²SCAN single point with band energies (36 atoms, 24 k-points, bands at 1 k-point): 19 s on 4 vCPUs (AMD EPYC).", "BoltzTraP2, band interpolation and Boltzmann transport (36 atoms, 13 bands, 286 irreducible k-points): 5 s on 4 vCPUs (Intel Xeon).", "Together these used 35 vCPU-minutes."]}}